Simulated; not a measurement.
{"title": "AsH₃(g) + CH₃* → AsH₂* + CH₄(g), at a surface In atom on InAs(110)", "sort": "exchange with a surface group", "process": "epitaxy on InAs from the vapour, or its doping, pretreatment or contamination", "equation": "AsH₃(g) + CH₃* → AsH₂* + CH₄(g)", "surface": "InAs(110): unreconstructed, and the face of cleavage rather than the usual one of growth. It is clean but for the reacting site. The site is two bonded surface atoms (In and As), of which the first bears CH₃ and the second H. The step takes place at the first of those two atoms. In the equation, * marks a group on the surface.", "molecules": ["arsine"], "series": [{"series": "exchange with a surface group, as the crystal changes (reaction: AsH₃(g) + CH₃* → AsH₂* + CH₄(g); face: (110); cover of the other sites: none; other atom's group: H)", "what_changes": "the crystal", "here": "InAs, at a surface In atom"}, {"series": "exchange with a surface group, as the reaction changes (crystal: InAs; face: (110); cover of the other sites: none; other atom's group: H; at a surface In atom)", "what_changes": "the reaction", "here": "AsH₃(g) + CH₃* → AsH₂* + CH₄(g)"}], "method": {"slab": "The slab has 5 atomic layers, and was built at the bulk's r²SCAN+rVV10 lattice constants. Its lowest layer is held, as is the underside's ending of H. The top's reconstruction and cover were chosen, and weren't tested against others. For this record DFT relaxed all but the 24 held atoms of the slab's 77 (In₃₀As₃₀CH₁₆), in a periodic cell of 12.90 by 12.17 Å at 90° (1.57 nm²) that is 27.5 Å high.", "dft": "Plane-wave PAW DFT in our DFT code, with a cutoff of 510 eV (around which the plane waves fade out), a 2×2 mesh of k-points shifted from Γ by 0.5 and 0.5 of a step, Gaussian smearing of 0.02 eV and a dipole correction. Each gas is one molecule in a box, at the same cutoff. Structures were converged on r²SCAN+rVV10's own forces, to 0.03 eV/Å unless a doubt says otherwise, by our optimiser, in which a learned potential only chooses the next point. Each energy is then a single point with a search for lower electronic states, magnetic ones included. The values in HSE06-D3(BJ), rev-vdW-DF2, RPBE and ωB97M-V are such single points on r²SCAN+rVV10's structures, and not those methods' own minima or saddles. RPBE has no dispersion term, so can put a state that dispersion binds, as it does a large adsorbed molecule, far too high.", "search": "Paths were searched with the potential PET-MAD (PET-MAD-S 1.6, learned from r²SCAN without spin), with D3(BJ) added. From 1 choice of reacting atoms it relaxed 137 poses with the bonds half made, tried to climb from 19 of them to saddles, and drove the bonds from 10 other starts, and found 11 paths, repeats included. 3 of the lowest paths were then tried in DFT. The record gives one that runs downhill from the gas if there is one, and otherwise the lowest, preferring those without side reactions. Each saddle has a negative curvature in DFT, and was followed down on both sides. A lower path, or another reaction altogether, may exist. Any barrier between the gas and the path's start wasn't searched for in DFT.", "zero_point_terms": "They are harmonic, from the vibrations of 13 atoms at and around the reacting bonds, with all the others held. Each is for r²SCAN+rVV10's own states, and needn't suit a method whose value is between others.", "warnings": "The optimiser's points go through the program's interface for dynamics, which can warn of a trajectory's energy whenever the search jumps to an unrelated structure. A real change of electronic state at a given structure shows against its single point, and is then listed as a doubt."}, "known_errors": ["This sort of step hasn't been checked against measurements. Where 17 of our saddles' energies from the gas were set against experiments, mostly for small molecules on silicon and metals, r²SCAN+rVV10 was off by 0.38 eV on average (70% of their mean size), and too low in 16. On the same structures the error was 0.30 eV (55%) in rev-vdW-DF2, 0.28 eV (51%) in RPBE.", "In 94 random steps of this kind, a second search with two to four times the tries found a path more than 0.1 eV lower, or one with no barrier, in 6, where barriers averaged 1.0 eV. Six slower ones hadn't ended, and neither search can find a mechanism that wasn't among its routes.", "On our structures, mostly of non-metals, VASP's single points repeated 133 of r²SCAN+rVV10's barriers to 0.008 eV on average (1% of their mean size), and 159 reaction energies to 0.012 eV (1%). A finer k-mesh moved such values by under 0.01 eV on average (under 1%), and by 0.17 eV at most.", "Energies are electronic ones, extrapolated to no smearing, with no zero-point, thermal or entropy terms and no spin–orbit coupling. They hold for this slab and coverage, and the slab's size wasn't varied for this case."], "reacting_bonds": {"site_and_mechanism": "the molecule's H atom bonds to the surface group's C atom, and the rest of the molecule stays on the surface", "bonds_to_form": ["H79–C74"], "bonds_to_break": ["As78–H79", "In8–C74"], "pairs_that_the_search_drew_together": ["As78–In8"]}, "outcome": "One saddle was found on the path.", "values": [{"quantity": "barrier", "definition": "The energy of the saddle less that of the path's start.", "eV": {"r²SCAN+rVV10": 0.88, "HSE06-D3(BJ)": 0.94, "rev-vdW-DF2": 0.89, "RPBE": 1.0, "ωB97M-V": 1.14}, "agreement": "The slab's 4 methods with dispersion span 0.26 eV, or 30% of r²SCAN+rVV10's value.", "zero_point_term_to_add_eV": {"r²SCAN+rVV10": -0.07}}, {"quantity": "saddle's energy from the gas", "definition": "The energy of the saddle less that of the reactants apart. It's negative where the saddle lies below the gas's level.", "eV": {"r²SCAN+rVV10": 0.24, "HSE06-D3(BJ)": 0.12, "rev-vdW-DF2": 0.4, "RPBE": 0.98, "ωB97M-V": 0.46}, "agreement": "The slab's 4 methods with dispersion agree on the sign, and span 0.34 eV, or 142% of r²SCAN+rVV10's value. RPBE, without dispersion, has the same sign as r²SCAN+rVV10.", "zero_point_term_to_add_eV": {"r²SCAN+rVV10": -0.02}}, {"quantity": "reverse barrier", "definition": "The energy of the saddle less that of the path's end.", "eV": {"r²SCAN+rVV10": 1.63, "HSE06-D3(BJ)": 1.65, "rev-vdW-DF2": 1.69, "RPBE": 1.87, "ωB97M-V": 1.84}, "agreement": "The slab's 4 methods with dispersion span 0.21 eV, or 13% of r²SCAN+rVV10's value.", "zero_point_term_to_add_eV": {"r²SCAN+rVV10": -0.12}}, {"quantity": "adsorption energy", "definition": "The energy of the path's start less that of the reactants apart. It's negative where the gas binds, before it reacts. Only places near the reacting sites were searched.", "eV": {"r²SCAN+rVV10": -0.64, "HSE06-D3(BJ)": -0.82, "rev-vdW-DF2": -0.49, "RPBE": -0.03, "ωB97M-V": -0.68}, "agreement": "The slab's 4 methods with dispersion agree on the sign, and span 0.33 eV, or 52% of r²SCAN+rVV10's value.", "zero_point_term_to_add_eV": {"r²SCAN+rVV10": 0.05}}, {"quantity": "reaction energy", "definition": "The energy of the products apart less that of the reactants apart. It's negative where the step releases energy. The surface after was relaxed from this path's end, and may not be in its lowest form.", "eV": {"r²SCAN+rVV10": -1.14, "HSE06-D3(BJ)": -1.25, "rev-vdW-DF2": -1.11, "RPBE": -1.04, "ωB97M-V": -1.1}, "agreement": "The slab's 4 methods with dispersion agree on the sign, and span 0.15 eV, or 13% of r²SCAN+rVV10's value. RPBE, without dispersion, has the same sign as r²SCAN+rVV10.", "zero_point_term_to_add_eV": {"r²SCAN+rVV10": 0.07}}, {"quantity": "reaction energy before anything leaves", "definition": "The energy of the path's end less that of the reactants apart.", "eV": {"r²SCAN+rVV10": -1.39, "HSE06-D3(BJ)": -1.53, "rev-vdW-DF2": -1.29, "RPBE": -0.89, "ωB97M-V": -1.38}, "agreement": "The slab's 4 methods with dispersion agree on the sign, and span 0.24 eV, or 17% of r²SCAN+rVV10's value. RPBE, without dispersion, has the same sign as r²SCAN+rVV10.", "zero_point_term_to_add_eV": {"r²SCAN+rVV10": 0.1}}, {"quantity": "desorption energy of what leaves", "definition": "The energy of the products apart less that of the path's end. It includes the surface's relaxation afterwards, and no barrier to it was searched for.", "eV": {"r²SCAN+rVV10": 0.25, "HSE06-D3(BJ)": 0.28, "rev-vdW-DF2": 0.18, "RPBE": -0.15, "ωB97M-V": 0.29}, "agreement": "The slab's 4 methods with dispersion agree on the sign, and span 0.11 eV, or 44% of r²SCAN+rVV10's value. RPBE, without dispersion, has the opposite sign to r²SCAN+rVV10.", "zero_point_term_to_add_eV": {"r²SCAN+rVV10": -0.03}}], "rate_constants": {"about": "log₁₀ of rates in s⁻¹ over one saddle at one site, by harmonic transition-state theory. Each takes its method's energies, and r²SCAN+rVV10's quantum vibrations of the atoms that the zero-point terms cover, with those under 50 cm⁻¹ raised to that. The spread is that of the methods with dispersion. It isn't the whole error, since tunnelling, other paths, anharmonic motion and the other atoms' entropy are left out. None is given where a barrier is too low for the theory, or from a molecule that the method binds by under 3kT. They haven't been checked against measurements, and aren't rates of growth or etching.", "tables": [{"of": "From the gas over the saddle. It's for a free site and an ideal gas at 1 Torr, and holds while adsorbed molecules mostly desorb again. None is given where they would mostly fill the site.", "rates": [{"celsius": 400, "log10_per_second": {"r²SCAN+rVV10": -0.3, "HSE06-D3(BJ)": 0.6, "rev-vdW-DF2": -1.4, "RPBE": -5.8, "ωB97M-V": -1.9}, "spread_in_decades": 2.5}, {"celsius": 550, "log10_per_second": {"r²SCAN+rVV10": 0.2, "HSE06-D3(BJ)": 0.9, "rev-vdW-DF2": -0.8, "RPBE": -4.4, "ωB97M-V": -1.2}, "spread_in_decades": 2.1}, {"celsius": 700, "log10_per_second": {"r²SCAN+rVV10": 0.5, "HSE06-D3(BJ)": 1.1, "rev-vdW-DF2": -0.3, "RPBE": -3.4, "ωB97M-V": -0.7}, "spread_in_decades": 1.8}]}, {"of": "From the path's start over the saddle. The molecule can desorb instead, so this doesn't rank gases by how readily they react.", "rates": [{"celsius": 400, "log10_per_second": {"r²SCAN+rVV10": 5.3, "HSE06-D3(BJ)": 4.8, "rev-vdW-DF2": 5.2, "RPBE": null, "ωB97M-V": 3.3}, "spread_in_decades": 2.0}, {"celsius": 550, "log10_per_second": {"r²SCAN+rVV10": 6.4, "HSE06-D3(BJ)": 6.0, "rev-vdW-DF2": 6.3, "RPBE": null, "ωB97M-V": 4.8}, "spread_in_decades": 1.6}, {"celsius": 700, "log10_per_second": {"r²SCAN+rVV10": 7.1, "HSE06-D3(BJ)": 6.9, "rev-vdW-DF2": 7.1, "RPBE": null, "ωB97M-V": 5.8}, "spread_in_decades": 1.3}]}, {"of": "Backwards from the path's end over the saddle. The molecule can desorb instead, so this doesn't rank gases by how readily they react.", "rates": [{"celsius": 400, "log10_per_second": {"r²SCAN+rVV10": -1.2, "HSE06-D3(BJ)": -1.4, "rev-vdW-DF2": null, "RPBE": null, "ωB97M-V": -2.8}}, {"celsius": 550, "log10_per_second": {"r²SCAN+rVV10": 0.8, "HSE06-D3(BJ)": 0.7, "rev-vdW-DF2": null, "RPBE": null, "ωB97M-V": -0.5}}, {"celsius": 700, "log10_per_second": {"r²SCAN+rVV10": null, "HSE06-D3(BJ)": 2.1, "rev-vdW-DF2": null, "RPBE": null, "ωB97M-V": 1.1}}]}]}, "states": {"about": "All of these are r²SCAN+rVV10's, unless a key names another method. An atom's number is its place in the cell, and a bonded neighbour is any atom within about 1.3 times the sum of the covalent radii, which at a saddle can be a mere contact. Energies count from the surface before the step, with any arriving gas far away. An imaginary wavenumber is from DFT's curvature along a direction that the optimiser's model gave, so its size is a lower limit. Stiff vibrations are the harmonic ones above 1300 cm⁻¹, of the atoms around the reacting bonds alone. A slab's gap and edges are those of the whole thin slab at its k-points, surface states and underside included, so they aren't the material's own. Those points omit Γ, so they can overstate even the slab's gap, and serve only to compare states. Where a molecule has no bound empty level, its LUMO is a state of its box. The dipole is the whole cell's, and is positive where its positive end is on top.", "in_order": [{"state": "the surface before the step", "is": "a minimum", "lengths_Å": {"In8–C74": 2.17}, "stiff_vibrations_per_cm": [1444, 1446, 2176, 3030, 3127, 3131], "bonded_neighbours_Å": {"In8": "C74 2.17, As5 2.63, As20 2.66, As4 2.78", "C74": "H75 1.09, H76 1.09, H77 1.09, In8 2.17"}, "bader_charges_e": {"In8": 0.96, "C74": -0.37}, "gap_eV": {"r²SCAN+rVV10": 1.83, "HSE06-D3(BJ)": 2.18}, "band_edges_from_the_vacuum_eV": {"r²SCAN+rVV10": {"highest_filled": -5.29, "lowest_empty": -3.45}, "HSE06-D3(BJ)": {"highest_filled": -5.45, "lowest_empty": -3.27}}, "dipole_e_Å": 0.18}, {"state": "the arriving gas", "is": "a molecule of AsH₃", "lengths_Å": {"As78–H79": 1.52}, "stiff_vibrations_per_cm": [2189, 2204, 2204], "bonded_neighbours_Å": {"As78": "H81 1.52, H80 1.52, H79 1.52", "H79": "As78 1.52"}, "bader_charges_e": {"As78": 0.75, "H79": -0.25}, "homo_lumo_gap_eV": {"r²SCAN+rVV10": 6.79, "HSE06-D3(BJ)": 6.85}}, {"state": "the path's start", "is": "a minimum", "energy_eV": -0.64, "lengths_Å": {"H79–C74": 3.0, "As78–H79": 1.5, "In8–C74": 2.18, "As78–In8": 5.01}, "bonded_neighbours_Å": {"In8": "C74 2.18, As5 2.63, As20 2.66, As4 2.75", "C74": "H77 1.09, H75 1.09, H76 1.09, In8 2.18", "As78": "H79 1.50, H81 1.50, H80 1.51, In7 2.87", "H79": "As78 1.50"}, "bader_charges_e": {"In8": 0.96, "C74": -0.37, "As78": 0.7, "H79": -0.19, "sum over the atoms from the gas": 0.11}, "gap_eV": {"r²SCAN+rVV10": 1.85, "HSE06-D3(BJ)": 2.19}, "dipole_e_Å": 0.51, "other_bonds_since_the_reactants": "In7–As78 formed"}, {"state": "the saddle", "is": "a saddle", "energy_eV": 0.24, "lengths_Å": {"H79–C74": 1.51, "As78–H79": 1.78, "In8–C74": 2.36, "As78–In8": 3.91}, "angles_deg": {"As78–H79–C74": 160, "In8–C74–H79": 77}, "imaginary_wavenumber_per_cm": 1127, "bonded_neighbours_Å": {"In8": "C74 2.36, As5 2.63, As20 2.63, As4 2.68", "C74": "H76 1.09, H75 1.09, H77 1.10, In8 2.36", "As78": "H81 1.51, H80 1.51, H79 1.78, In7 2.69", "H79": "As78 1.78"}, "bader_charges_e": {"In8": 0.94, "C74": -0.42, "As78": 0.32, "H79": 0.15}, "gap_eV": {"r²SCAN+rVV10": 1.87, "HSE06-D3(BJ)": 2.21}, "dipole_e_Å": 0.39, "other_bonds_since_the_reactants": "In7–As78 formed"}, {"state": "the path's end", "is": "a minimum", "energy_eV": -1.39, "lengths_Å": {"H79–C74": 1.09, "As78–H79": 3.32, "In8–C74": 3.16, "As78–In8": 5.6}, "bonded_neighbours_Å": {"In8": "As5 2.57, As20 2.58, As4 2.63", "C74": "H75 1.09, H76 1.09, H79 1.09, H77 1.09", "As78": "H81 1.52, H80 1.53, In7 2.63", "H79": "C74 1.09"}, "bader_charges_e": {"In8": 0.8, "C74": -0.04, "As78": 0.26, "H79": 0.0}, "gap_eV": {"r²SCAN+rVV10": 1.84, "HSE06-D3(BJ)": 2.18}, "dipole_e_Å": 0.17, "other_bonds_since_the_reactants": "In7–As78 formed"}, {"state": "the surface after the step", "is": "a minimum", "lengths_Å": {"As78–In8": 5.64}, "stiff_vibrations_per_cm": [2140, 2165, 2180], "bonded_neighbours_Å": {"In8": "As5 2.56, As20 2.58, As4 2.63", "As78": "H81 1.52, H80 1.53, In7 2.63"}, "bader_charges_e": {"In8": 0.76, "As78": 0.27}, "gap_eV": {"r²SCAN+rVV10": 1.81, "HSE06-D3(BJ)": 2.16}, "band_edges_from_the_vacuum_eV": {"r²SCAN+rVV10": {"highest_filled": -5.39, "lowest_empty": -3.58}, "HSE06-D3(BJ)": {"highest_filled": -5.55, "lowest_empty": -3.39}}, "dipole_e_Å": 0.08, "other_bonds_since_the_reactants": "In7–As78 formed"}, {"state": "the leaving gas", "is": "a molecule of CH₄", "lengths_Å": {"H79–C74": 1.09}, "bonded_neighbours_Å": {"C74": "H79 1.09, H76 1.09, H77 1.09, H75 1.09", "H79": "C74 1.09"}, "bader_charges_e": {"C74": 0.02, "H79": -0.01}, "homo_lumo_gap_eV": {"r²SCAN+rVV10": 9.74, "HSE06-D3(BJ)": 10.18}}]}, "structures": {"about": "Positions in Å of the reacting groups and the atoms that hold them, with the vacuum along +z. The slab is periodic in its plane, so two bonded atoms may be printed a cell apart. The minima and saddles are r²SCAN+rVV10's.", "the path's start": "As4 2.24 4.60 15.85; As5 6.47 4.21 16.31; In7 -0.15 5.74 15.70; In8 4.57 6.02 16.16; As20 4.31 7.44 13.92; C74 4.35 7.26 17.94; H75 3.72 8.12 17.71; H76 3.91 6.67 18.74; H77 5.34 7.61 18.25; As78 0.13 7.34 18.06; H79 1.47 7.89 18.49; H80 -0.23 6.66 19.35; H81 -0.68 8.59 18.25", "the saddle": "As4 2.14 4.51 15.76; As5 6.43 4.25 16.33; In7 -0.19 5.89 15.87; In8 4.42 5.90 15.96; As20 4.30 7.50 13.88; C74 4.42 7.30 17.86; H75 4.14 8.35 17.93; H76 4.38 6.82 18.84; H77 5.49 7.34 17.59; As78 1.20 7.07 17.85; H79 2.96 7.09 17.59; H80 1.09 6.04 18.96; H81 0.71 8.25 18.65", "the path's end": "As4 2.07 4.63 15.85; As5 6.47 4.21 16.30; In7 -0.28 6.04 16.14; In8 4.48 5.65 15.55; As20 4.30 7.55 13.82; C74 4.15 7.40 18.17; H75 4.03 8.07 19.02; H76 4.32 6.39 18.54; H77 4.99 7.75 17.58; As78 -0.02 7.60 18.25; H79 3.23 7.44 17.58; H80 0.42 6.40 19.07; H81 -1.48 7.34 18.60"}, "run_times": ["relaxations with the learned potential PET-MAD and D3(BJ) (77 atoms): 30 s on 8 vCPUs (AMD EPYC).", "search for the step's paths with the learned potential PET-MAD and D3(BJ) (81 atoms): 1,967 s on 16 vCPUs (Intel Xeon).", "r²SCAN+rVV10 relaxation in our DFT code, with the learned potential PET-MAD choosing the steps, 5 runs (76 to 81 atoms): 80 to 171 s each on 16 vCPUs (AMD EPYC, Intel Xeon).", "r²SCAN+rVV10 single point in our DFT code, with a search for lower electronic states, 8 runs (76 to 81 atoms): 161 to 452 s each on 16 vCPUs (AMD EPYC, Intel Xeon).", "r²SCAN+rVV10 relaxation of a molecule in our DFT code, with the learned potential PET-MAD choosing the steps, 2 runs (4 to 5 atoms): 14 to 23 s each on 8 vCPUs (AMD EPYC).", "r²SCAN+rVV10 single point of a molecule in our DFT code, with a search for lower electronic states, 2 runs (4 to 5 atoms): 15 to 20 s each on 8 vCPUs (AMD EPYC).", "r²SCAN+rVV10 search for saddles and their ends in our DFT code, with the learned potential PET-MAD choosing the steps (81 atoms): 3,906 s on 16 vCPUs (Intel Xeon).", "rev-vdW-DF2 single point of a molecule in our DFT code, with a search for lower electronic states, 2 runs (4 to 5 atoms): 11 to 15 s each on 8 vCPUs (AMD EPYC).", "RPBE single point of a molecule in our DFT code, with a search for lower electronic states, 2 runs (4 to 5 atoms): 7 to 9 s each on 8 vCPUs (AMD EPYC).", "HSE06-D3(BJ) single point of a molecule in our DFT code, with a search for lower electronic states, 2 runs (4 to 5 atoms): 12 to 16 s each on 8 vCPUs (AMD EPYC).", "ωB97M-V single point of a molecule in our DFT code, with a search for lower electronic states, 2 runs (4 to 5 atoms): 35 to 36 s each on 8 vCPUs (AMD EPYC).", "rev-vdW-DF2 single point in our DFT code, with a search for lower electronic states (77 atoms): 141 s on 16 vCPUs (Intel Xeon).", "RPBE single point in our DFT code, with a search for lower electronic states (77 atoms): 114 s on 16 vCPUs (AMD EPYC).", "HSE06-D3(BJ) single point in our DFT code, with a search for lower electronic states (77 atoms): 27 s on one H100.", "ωB97M-V single point in our DFT code, with a search for lower electronic states (77 atoms): 82 s on one H100.", "rev-vdW-DF2 single points on 4 structures in our DFT code, with a search for lower electronic states (81 atoms): 357 s on 16 vCPUs (AMD EPYC).", "RPBE single points on 4 structures in our DFT code, with a search for lower electronic states (81 atoms): 672 s on 16 vCPUs (Intel Xeon).", "HSE06-D3(BJ) single points on 4 structures in our DFT code, with a search for lower electronic states (81 atoms): 119 s on one H100.", "ωB97M-V single points on 4 structures in our DFT code, with a search for lower electronic states (81 atoms): 346 s on one H100.", "r²SCAN+rVV10 force constants by finite differences in our DFT code, 5 runs (76 to 81 atoms): 1,324 to 2,344 s each on 16 vCPUs (AMD EPYC, Intel Xeon).", "r²SCAN+rVV10 force constants by finite differences in our DFT code, 2 runs (4 to 5 atoms): 38 to 82 s each on 8 vCPUs (AMD EPYC)."]}